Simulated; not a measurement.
{"formula": "Cu2ZnGeS4", "space_group": "I-4", "property": "point defect", "of": {"defect": "interstitial H"}, "method": {"name": "HSE06 supercell at one k-point, with the atoms held where r²SCAN left them after a search in PBEsol, and corrected for its size", "program": "VASP 6.6.1, with our DFT code for the band gap and the permittivities, and pydefect 0.10.1 for the correction", "known_error": "This sort of defect wasn't checked systematically, but donors' levels deeper than 0.1 eV were 0.3 eV from measured ones on average, and anion vacancies' 0.5 eV."}, "notes": ["Charges from +1 to −1 were calculated, in a supercell of 48 atoms whose images lie 9.9 Å apart. There, at one mean-value k-point, away from Γ, VASP relaxed eleven defect structures with PBEsol, and then, with r²SCAN, the best at each charge that the defect held. A relaxation stops, often at its first step in the second functional, once it is predicted to gain under 4 meV more in the first or 8 meV in the second, and that gain is counted. One that runs out of steps may have up to 50 meV left. The size correction (after Kumagai and Oba) uses a static permittivity of 10.3 to 10.7 by axis.", "Only its likeliest places were calculated, so a lower one may have been missed. Only the nearest neighbours are listed, so longer bonds may be left out.", "The remaining notes are on the crystal's structure and ground state.", "r²SCAN puts Cu's and Ag's filled d levels too high, so such a compound's gap is typically 0.6 to 1.1 eV too narrow, and can close."], "values": {"host_band_gap_eV": 1.9, "stable_charges": [1, -1], "transition_levels": [{"charges": "+1/-1", "above_valence_band_eV": 1.19, "below_conduction_band_eV": 0.71}]}, "structure": {"cell": {"a": 5.308, "c": 10.526}, "sites": [["Cu", "2a", 0, 0, 0], ["Cu", "2c", 0, 0.5, 0.25], ["Zn", "2b", 0, 0, 0.5], ["Ge", "2d", 0, 0.5, 0.75], ["S", "8g", 0.2423, 0.2501, 0.8729]], "relaxed_in": "r²SCAN", "starting_structure": "a calculated one from the Materials Cloud three-dimensional crystals database, as copied in the data set Massive Atomic Diversity"}, "ground_state": {"method": "r²SCAN", "program": "our DFT code", "energy_above_hull_meV_per_atom": 0, "magnetic_order": "none"}, "notes_on_the_results": {"notes": ["VASP then ran HSE06 on three of the defect's structures and on the perfect cell, with the atoms held. Those are the states that were stable in r²SCAN or might become so, and the hybrid hasn't tested any other charge. The valence-band top is the perfect cell's highest level, moved by r²SCAN's step from its k-point to the true top, and the gap of 1.9 eV is HSE06's by our DFT code.", "As the Fermi level rises through the gap, the defect's charge goes from +1 to −1. (+1/−1) lies 1.19 eV above the valence-band top and 0.71 eV below the conduction-band bottom. It takes more than one electron at once (negative U), and there the charge 0 lies 0.57 eV higher.", "Counting from the valence-band top, the study from r²SCAN's energies, in the same gap, has (+1/−1) at 1.20 eV.", "At a charge of +1, it has 1 S at 1.39 Å. At a charge of −1, it has 1 S at 1.37 Å, and one S atom has moved 0.8 Å towards it."]}, "run_times": {"this_property": ["Our DFT code, r²SCAN single point (8 atoms, 75 k-points): 6 s on 4 vCPUs (AMD EPYC).", "Our DFT code, HSE06 single point with band energies (8 atoms, 5×5×5 k-mesh, bands at 1 k-point): 59 s on 16 vCPUs (AMD EPYC).", "Our DFT code, r²SCAN single point with band energies (8 atoms, 128 k-points, bands at 4 k-points): 8 s on 4 vCPUs (AMD EPYC).", "Our DFT code, r²SCAN DFPT Γ-point phonons, permittivity and Born charges with their ground state (8 atoms, 144 k-points, 9×9×9 k-mesh for the density and further k-points of its own for the field's response): 57 s on 16 vCPUs (AMD EPYC).", "pydefect, finite-size charge corrections, 17 runs: 2 to 3 s each on 4 vCPUs, summing to 41 s.", "Its runs, timed or not, include those on the perfect crystal, and the semilocal search for the defect's structures."]}}